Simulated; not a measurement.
{"material": "amorphous Al₃₆Na₃₁Si₁₇Zr₁₆ oxide", "family": "silicate glasses and oxynitrides", "design": {"base": "Al", "second": "Si", "second_percent": 17, "third": "Na", "third_percent": 31, "fourth": "Zr", "fourth_percent": 16, "nitrogen": 0}, "nominal_atomic_percent": {"Al": 15.29, "Na": 13.16, "O": 57.54, "Si": 7.22, "Zr": 6.79}, "method": "One cell of this glass, which learned potentials quenched from the melt and DFT then relaxed. One cell's values scatter about the glass's. Springs kept the hot anions from pairing. So fast a quench leaves more disorder than a real glass has, and the composition may really crystallise or unmix. VASP then calculated the cells in r²SCAN+rVV10 at one k-point, without spin. A cell counts as relaxed if no force is over 0.15 eV/Å. A learned potential proposes how the ions follow a strain or a field, and directions in which it slides are pinned. That can leave one cell's modulus a fifth too high. The moduli are Voigt's averages, an upper bound. Neighbours are counted within 1.32 times the cation's usual distance to its three nearest anions, and their means are over the cations. The mean bond length averages each kind of bond's median. The formation energy is from the elements' crystals and molecules, whose runs had their own cutoff and k-meshes, with no correction. The electrons' responses are plain r²SCAN's. The spectrum is of independent electrons on a finer mesh, with the empty bands raised by HSE06's shift. Tauc's line is fitted where α is 30,000 to 200,000 per cm, and no gap is given where it ends well below the cells' lowest transitions. The index is at 633 nm, from ε∞ in a finite field, with that spectrum's dispersion.", "check_against_measurements": {"summary": "Against measurements on dense films and bulk glasses of oxides and oxynitrides, this method's mean error, and its root-mean-square error in a change, were: density 1% low and 5% (45 cases); Young's modulus 18% low and 21% (29 cases); index 1% high and 3% (34 cases); dielectric constant κ 3% low and 37% (76 cases); Tauc gap 13% low and 23% (31 cases, and 1 with no value). Over amorphous materials of all sorts, they were 1% high and 2% for 50 bond lengths, and 1% high and 13% for 53 coordination numbers. No formation energy or thermal conductivity was compared.", "properties": {"density": {"bar": "met", "least_change_taken_as_resolved": "12%"}, "Young's modulus": {"bar": "missed, with an error in a change of 21% (23% among films), against a bar of 11% and 64% for predicting no change", "least_change_taken_as_resolved": "26%"}, "refractive index": {"bar": "missed, with an error in a change of 4.1% among films, against a bar of 3.5% and 19% for predicting no change", "least_change_taken_as_resolved": "7%"}, "dielectric constant κ": {"bar": "missed, with an error in a change of 37% (45% among films), against a bar of 15% and 90% for predicting no change", "least_change_taken_as_resolved": "57%"}, "Tauc gap": {"bar": "missed, with an error in a change of 23%, against a bar of 9% and 39% for predicting no change", "least_change_taken_as_resolved": "26%"}, "mean bond length": {"bar": "missed, with an error in a change of 2.7% among films, against a bar of 2% and 22% for predicting no change", "least_change_taken_as_resolved": "4%"}, "mean coordination number": {"bar": "missed, with an error in a change of 13% (15% among films), against a bar of 10% and 69% for predicting no change", "least_change_taken_as_resolved": "17%"}}}, "atoms_in_the_cell": {"Al": 15, "Na": 13, "O": 57, "Si": 7, "Zr": 7}, "density_g_per_cm3": 3.007, "youngs_modulus_gpa": 83.6, "mean_coordination": 4.762, "mean_bond_length_angstrom": 2.021, "formation_energy_ev_per_atom": -3.026, "static_dielectric_constant": 8.661, "refractive_index": 1.642, "tauc_gap_ev": 5.764, "bulk_modulus_gpa": 69.744, "shear_modulus_gpa": 32.149, "electronic_dielectric_constant": 2.645, "hse06_gap_between_levels_at_gamma_ev": 5.424, "failures": [], "structure_from_the_learned_potential": {"cubic_cell_side_angstrom": 11.074, "positions_angstrom": {"Al": [[1.255, 8.452, 8.148], [10.762, 9.677, 0.919], [0.733, 0.013, 9.324], [7.402, 5.171, 0.405], [8.566, 8.93, 2.562], [2.342, 9.83, 1.475], [1.953, 7.182, 10.968], [9.151, 7.088, 4.69], [8.251, 6.339, 8.062], [1.553, 6.789, 5.222], [8.46, 7.855, 10.897], [6.113, 9.885, 4.26], [3.288, 1.219, 10.917], [1.076, 2.557, 9.014], [10.729, 0.45, 3.058]], "Na": [[6.744, 4.14, 6.593], [5.372, 8.913, 1.034], [2.207, 4.288, 1.319], [4.493, 3.612, 8.788], [3.073, 0.383, 4.073], [10.773, 1.78, 0.423], [8.631, 3.037, 9.21], [5.171, 7.165, 6.624], [7.005, 0.825, 6.846], [8.535, 2.964, 3.725], [10.96, 1.003, 6.149], [3.939, 10.152, 9.211], [7.472, 0.366, 1.388]], "O": [[1.026, 1.166, 4.237], [4.926, 8.646, 4.788], [8.917, 4.677, 10.888], [8.95, 7.432, 6.665], [2.205, 5.2, 5.804], [8.757, 4.711, 7.619], [1.697, 1.363, 10.216], [7.931, 9.154, 8.197], [1.785, 3.701, 3.473], [1.304, 8.634, 0.667], [9.55, 8.227, 1.144], [4.061, 5.862, 8.426], [5.333, 5.437, 5.003], [3.702, 7.099, 11.047], [2.812, 6.993, 4.017], [6.528, 2.523, 8.424], [9.516, 0.47, 4.424], [6.509, 1.87, 11.057], [4.298, 2.661, 4.707], [6.57, 6.361, 8.253], [0.917, 5.792, 0.279], [7.971, 7.256, 3.304], [3.468, 10.68, 0.463], [5.259, 0.309, 4.527], [0.113, 5.392, 7.871], [10.93, 3.422, 9.898], [10.674, 10.64, 10.551], [8.546, 5.391, 4.965], [2.27, 3.662, 8.415], [4.389, 1.392, 9.545], [6.943, 9.683, 2.721], [7.04, 6.885, 0.239], [6.503, 0.024, 9.04], [7.413, 10.068, 5.426], [9.713, 10.087, 6.512], [5.813, 4.657, 10.776], [10.637, 8.699, 8.361], [9.116, 6.935, 9.516], [1.853, 7.648, 6.702], [10.624, 2.261, 2.621], [6.108, 2.026, 2.76], [5.568, 8.654, 9.425], [7.136, 4.568, 2.047], [9.535, 10.513, 2.059], [3.335, 9.296, 2.813], [6.918, 2.365, 5.241], [0.211, 1.281, 8.199], [10.754, 3.27, 5.119], [7.671, 9.442, 10.766], [10.899, 6.539, 4.942], [1.601, 7.101, 9.237], [0.905, 10.683, 2.045], [1.883, 9.975, 8.623], [3.627, 2.573, 0.874], [9.474, 8.884, 4.218], [4.512, 4.618, 2.578], [5.084, 7.271, 2.648]], "Si": [[9.347, 8.841, 7.49], [6.014, 1.522, 9.548], [0.584, 2.692, 3.849], [8.97, 10.199, 5.072], [6.899, 9.569, 9.37], [3.994, 8.038, 3.582], [5.712, 1.862, 4.346]], "Zr": [[10.596, 5.362, 9.994], [10.136, 4.879, 6.142], [5.269, 6.572, 9.883], [5.43, 3.237, 1.301], [3.587, 4.451, 4.336], [6.381, 5.928, 3.36], [2.19, 5.566, 7.832]]}}, "structure_relaxed_by_dft": {"cubic_cell_side_angstrom": 11.061, "positions_angstrom": {"Al": [[1.282, 8.477, 8.108], [10.769, 9.656, 0.925], [0.746, 0.022, 9.305], [7.394, 5.184, 0.444], [8.565, 8.927, 2.552], [2.358, 9.798, 1.477], [1.969, 7.175, 10.932], [9.15, 7.106, 4.68], [8.241, 6.346, 8.041], [1.553, 6.777, 5.192], [8.462, 7.855, 10.881], [6.107, 9.864, 4.266], [3.26, 1.237, 10.907], [1.051, 2.566, 8.999], [10.728, 0.45, 3.048]], "Na": [[6.72, 4.12, 6.62], [5.412, 8.832, 1.048], [2.188, 4.293, 1.329], [4.457, 3.591, 8.733], [3.057, 0.335, 4.121], [10.679, 1.77, 0.39], [8.569, 3.063, 9.22], [5.144, 7.148, 6.632], [6.904, 0.802, 6.822], [8.524, 2.888, 3.707], [10.928, 1.026, 6.135], [3.947, 10.138, 9.234], [7.436, 0.372, 1.407]], "O": [[1.023, 1.176, 4.235], [4.933, 8.616, 4.801], [8.896, 4.693, 10.886], [8.945, 7.439, 6.652], [2.182, 5.197, 5.802], [8.74, 4.714, 7.606], [1.67, 1.387, 10.211], [7.936, 9.175, 8.185], [1.767, 3.724, 3.47], [1.312, 8.611, 0.662], [9.555, 8.217, 1.138], [4.062, 5.834, 8.416], [5.326, 5.405, 5.052], [3.714, 7.084, 11.053], [2.843, 6.943, 4.006], [6.499, 2.522, 8.401], [9.498, 0.488, 4.402], [6.499, 1.867, 11.04], [4.267, 2.639, 4.706], [6.564, 6.364, 8.244], [0.932, 5.779, 0.224], [7.992, 7.258, 3.286], [3.448, 10.683, 0.459], [5.248, 0.293, 4.553], [0.097, 5.42, 7.857], [10.859, 3.405, 9.855], [10.696, 10.619, 10.542], [8.488, 5.42, 4.965], [2.241, 3.683, 8.425], [4.359, 1.407, 9.534], [6.941, 9.671, 2.728], [7.041, 6.895, 0.246], [6.451, 0.019, 9.021], [7.412, 10.047, 5.428], [9.725, 10.091, 6.497], [5.818, 4.66, 10.784], [10.651, 8.698, 8.346], [9.107, 6.943, 9.491], [1.848, 7.664, 6.656], [10.621, 2.257, 2.592], [6.084, 1.998, 2.753], [5.569, 8.634, 9.422], [7.149, 4.543, 2.068], [9.533, 10.505, 2.046], [3.386, 9.233, 2.777], [6.901, 2.367, 5.231], [0.218, 1.277, 8.175], [10.706, 3.275, 5.092], [7.674, 9.446, 10.752], [10.881, 6.524, 4.92], [1.666, 7.144, 9.193], [0.92, 10.624, 2.084], [1.909, 10.002, 8.582], [3.61, 2.594, 0.868], [9.482, 8.891, 4.207], [4.524, 4.6, 2.598], [5.157, 7.209, 2.689]], "Si": [[9.354, 8.849, 7.482], [5.984, 1.523, 9.533], [0.576, 2.699, 3.834], [8.966, 10.203, 5.065], [6.891, 9.565, 9.356], [4.036, 7.984, 3.576], [5.686, 1.852, 4.343]], "Zr": [[10.563, 5.347, 9.97], [10.111, 4.885, 6.128], [5.274, 6.55, 9.872], [5.416, 3.234, 1.304], [3.584, 4.448, 4.339], [6.449, 5.871, 3.44], [2.184, 5.583, 7.822]]}}, "run_times": ["melt and quench on the learned potential PET-MAD-S 1.6 (with VASP's single points, to correct its pressure), 6 runs (96 to 99 atoms): 3,165 to 7,351 s each on 4 vCPUs (AMD EPYC, Intel Xeon).", "r²SCAN+rVV10 relaxation in VASP, 6 runs (96 to 99 atoms): 525 to 1,505 s each on 16 vCPUs (AMD EPYC, Intel Xeon).", "r²SCAN response to a field in VASP, 4 runs (96 to 99 atoms): 1,007 to 1,757 s each on 16 vCPUs (AMD EPYC).", "r²SCAN+rVV10 force constants in VASP, 4 runs (96 to 99 atoms): 791 to 1,365 s each on 16 vCPUs (AMD EPYC).", "r²SCAN+rVV10 elastic constants in VASP, 6 runs (96 to 99 atoms): 1,275 to 2,756 s each on 16 vCPUs (AMD EPYC, Intel Xeon).", "HSE06 levels in VASP, 4 runs (96 to 99 atoms): 122 to 257 s each on 16 vCPUs (AMD EPYC, Intel Xeon).", "r²SCAN optical spectrum in VASP, 4 runs (96 to 99 atoms): 352 to 506 s each on 16 vCPUs (AMD EPYC, Intel Xeon)."]}